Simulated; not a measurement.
{"formula": "Ba5PdAg", "space_group": "P2_1/m", "property": "Bader charges", "method": {"name": "r²SCAN, with Bader's analysis of the density", "program": "our DFT code", "known_error": "In our tests on over 100 crystals, our DFT code's and VASP's mean charges of an element differed by 0.01 e in the median, and by about 0.3 e at most, in perchlorates, where our DFT code's match a calculation with all the electrons."}, "notes": ["Sites are numbered by element in the order of the structure's list, and are given only where an element's atoms differ by 0.05 e or more.", "A Bader charge is not an oxidation state: in a salt it's usually smaller, and in an alloy it also counts how the atoms share the space.", "Our own script averages the atoms' charges, and gives any maximum of the density on a bond between two like atoms of a non-metal or metalloid to those atoms.", "Electrons between the atoms, as in an electride, count as an atom's unless the density has a maximum there.", "The remaining notes are on the crystal's structure and ground state.", "r²SCAN can give a metal moments that are too large, or that the real one lacks, and can choose the wrong order."], "caution": "The crystal's structure or ground state is in some doubt; see the notes after the results.", "values": {"mean_charges_e": {"Ba": 0.7, "Pd": -1.76, "Ag": -1.74}, "charges_of_unlike_sites_e": {"Ba1": 0.47, "Ba2": 0.66, "Ba3": 0.88, "Ba4": 0.89, "Ba5": 0.6}, "mean_basin_volumes_Å3": {"Ba": 48.0, "Pd": 45.7, "Ag": 53.5}}, "structure": {"cell": {"a": 10.503, "b": 4.772, "c": 13.532, "beta": 89.43}, "sites": [["Ba", "2e", 0.0213, 0.25, 0.1463], ["Ba", "2e", 0.3241, 0.25, 0.7789], ["Ba", "2e", 0.3516, 0.25, 0.3535], ["Ba", "2e", 0.6543, 0.25, 0.9437], ["Ba", "2e", 0.875, 0.25, 0.4332], ["Pd", "2e", 0.5034, 0.25, 0.1514], ["Ag", "2e", 0.9175, 0.25, 0.681]], "relaxed_in": "r²SCAN", "starting_structure": "a calculated one from the Alexandria database"}, "ground_state": {"method": "r²SCAN", "program": "our DFT code", "energy_above_hull_meV_per_atom": 36, "magnetic_order": "antiferromagnetic"}, "notes_on_the_results": {"notes": ["The remaining notes are on the crystal's structure and ground state.", "The crystal's relaxation moved far from the starting structure."]}, "run_times": {"this_property": ["Our DFT code, r²SCAN single point with Bader charges, with its SCF unconverged (28 atoms, 72 k-points, spin-polarised): 9.3 min on 16 vCPUs (AMD EPYC).", "Our DFT code, r²SCAN single point with Bader charges (28 atoms, 72 k-points, spin-polarised): 14 min on 32 vCPUs (AMD EPYC).", "Together these used 9.8 vCPU-hours."]}}